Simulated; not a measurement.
{"formula": "Fr2SnTe2Se", "space_group": "C2/m", "property": "relaxed structure and formation energy", "method": {"name": "r²SCAN+rVV10", "program": "dft", "known_error": "On compounds with a large volume per atom in our tests, it missed measured formation enthalpies by 0.06 eV per atom and volumes by 1.7% on average."}, "notes": ["The values with spin–orbit coupling rest on a further run, with no atom moved. All the others leave it out.", "The hull is built from a list of measured and predicted phases of these elements, in the same method. Most of those were relaxed by a learned potential and then loosely by DFT, which in a few left the potential's cell as it was.", "A label such as Fr1 counts that element's sites, in the structure's order.", "Our list of phases has no other structure of this formula, so none was compared.", "Nearly all the compounds of Fr from which the hull is built are copies of like elements' compounds, so a missing competing phase is likelier than usual.", "Francium has no stable isotope, so this crystal is radioactive.", "The gap in r²SCAN+rVV10 is typically 20 to 30% too narrow, by our tests.", "With spin–orbit coupling a gap in r²SCAN+rVV10 is usually too narrow, so it needn't be nearer the real one than the gap without."], "structure": {"cell": {"a": 15.312, "b": 7.835, "c": 11.184, "beta": 124.94}, "sites": [["Fr", "4i", 0.0903, 0, 0.351], ["Fr", "4i", 0.2813, 0, 0.1606], ["Sn", "4i", 0.3878, 0, 0.8147], ["Te", "4i", 0.1913, 0, 0.7559], ["Te", "4i", 0.4067, 0, 0.5901], ["Se", "4g", 0, 0.2536, 0]], "relaxed_in": "r²SCAN+rVV10", "before_relaxation": {"source": "a guess, made by putting other elements into another crystal's structure, with its cell estimated from like compounds, by learned potentials and a fit to DFT's volumes", "space_group": "C2/m", "cell": {"a": 15.935, "b": 7.884, "c": 11.403, "beta": 126.22}, "sites": [["Fr", "4i", 0.0874, 0, 0.3566], ["Fr", "4i", 0.2926, 0, 0.1713], ["Sn", "4i", 0.3847, 0, 0.8163], ["Te", "4i", 0.1938, 0, 0.7645], ["Te", "4i", 0.3962, 0, 0.5861], ["Se", "4g", 0, 0.2504, 0]]}}, "values": {"formation_energy_eV_per_atom": -0.915, "energy_above_hull_meV_per_atom": 3, "band_gap_eV": 1.73, "gap_is_direct": false, "least_direct_gap_eV": 1.75, "density_g_per_cm3": 5.43, "volume_Å3_per_atom": 45.83, "magnetic_order": "none", "formation_energy_with_spin_orbit_eV_per_atom": -0.916, "band_gap_with_spin_orbit_eV": 1.6, "least_direct_gap_with_spin_orbit_eV": 1.61, "dimensions_of_bonding": 3, "is_polar": false, "nearest_neighbours_Å": {"Sn–Se": 2.63, "Sn–Te": 2.69, "Fr–Te": 3.76}, "neighbours": {"Fr1": "5 Te (1 at 3.76, 1 at 3.86 and 3 at 3.97 Å) and 2 Se at 3.88 Å [distorted FrTe₅Se₂ pentagonal bipyramid]", "Fr2": "5 Te at 3.90 to 4.02 Å and 2 Se at 4.11 Å", "Sn": "2 Se at 2.63 Å and 2 Te at 2.69 Å [SnSe₂Te₂ tetrahedron, angles 95 to 118°]", "Te1": "1 Sn at 2.69 Å and 5 Fr at 3.76 to 3.99 Å", "Te2": "1 Sn at 2.69 Å and 5 Fr (1 at 3.92, 3 at 3.97 and 1 at 4.02 Å)", "Se": "2 Sn at 2.63 Å (85° apart) and 4 Fr (2 at 3.88 and 2 at 4.11 Å)"}, "shortest_distances_of_other_pairs_Å": {"Sn–Sn": 3.56}, "lowest_mixture_of_other_formulas": [{"formula": "Fr2SnTeSe2", "space_group": "C2/m", "share_of_atoms": 0.5, "formation_energy_eV_per_atom": -0.995, "structure_is_by_analogy": true}, {"formula": "Fr3SnTe3", "space_group": "C2/c", "share_of_atoms": 0.233, "formation_energy_eV_per_atom": -1.017, "structure_is_by_analogy": true}, {"formula": "Fr2SnTe4", "space_group": "Pnma", "share_of_atoms": 0.233, "formation_energy_eV_per_atom": -0.743, "structure_is_by_analogy": true}, {"formula": "SnTe", "space_group": "Fm-3m", "share_of_atoms": 0.033, "formation_energy_eV_per_atom": -0.283, "structure_is_from": "the Materials Project"}], "energy_above_that_mixture_meV_per_atom": 3}, "notes_on_the_results": {"notes": ["DFT reaches this structure both by itself and after a learned potential has taken the relaxation's first steps. No distortion of lower symmetry was looked for, except any that an order of spins or orbitals brings, so the crystal may be unstable against one.", "Through its 2 Te and 2 Se, Sn shares an edge with 1 Sn. That count leaves out Fr.", "The formation energy is relative to bcc Fr (a calculated form, as the solid has never been made), grey Sn, trigonal Te and trigonal Se.", "The relaxed crystal is itself among the listed phases, one built by analogy with a form of Cs₂SnTe₂Se.", "No moments survive from a start with parallel spins.", "The band gap is indirect, from a point near k = (0.52, 0, −0.11) to Γ. At their nearest, the two edges' k-points lie 0.23 Å⁻¹ apart. The least direct gap lies at Γ. Here k is in the reciprocal axes of the conventional cell."]}, "run_times": {"relaxation_and_ground_state": ["The learned potential PET-MAD, first guess at the structure, which DFT may not use (12 atoms): 15 s on 4 vCPUs (AMD EPYC).", "r²SCAN+rVV10 single point, 3 runs (12 atoms): from 60 s (16 k-points) to 2.8 min (18 k-points, spin-polarised) on 4 vCPUs (Intel Xeon), summing to 6.5 min.", "r²SCAN+rVV10 relaxation, 3 runs (12 atoms): from 83 s (72 k-points, 2 steps) to 2.5 min (18 k-points, 11 steps) on 16 vCPUs (Intel Xeon), summing to 6.1 min.", "r²SCAN+rVV10 single point with band energies, 3 runs (12 atoms, 18 k-points): from 18 s (bands at 27 k-points) to 53 s (bands at 61 k-points) on 16 vCPUs, summing to 1.8 min.", "r²SCAN+rVV10+SOC single point with band energies, 2 runs (12 atoms, 16 k-points): 2.2 min (bands at 9 k-points) and 23 min (with a search for the band edges over many further k-points) on 16 vCPUs (Intel Xeon).", "Together these used 9.4 vCPU-hours."]}}